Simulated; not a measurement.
{"formula": "Cu2Fe3Nb(PO4)6", "space_group": "P1", "property": "magnetic ground state among collinear orders", "method": {"name": "r²SCAN+U (U = 3 eV on Cu and 2.5 eV on Fe)", "program": "dft", "known_error": "On oxides and halides with a U in our tests, it told rightly whether a magnet has a net moment or is an antiferromagnet in 158 of 184, missed measured ordered moments by 0.3 μB on average, and gave an order to 10 of 11 that really have none. Its competing phases and elements may have used any of our builds. Put on one zero, their energies agreed within 0.13 meV per atom in nine of ten, but about one magnetic run in fifty ended in another state."}, "notes": ["The moments are spins alone, and a site's is that within a sphere whose radius is about 0.4 of its atom's shortest bond.", "A label such as Cu1 counts that element's sites, in the structure's order.", "In our tests on ten oxides and oxychlorides of divalent Cu, the gap in r²SCAN with a U missed measured ones by 0.4 eV on average, and was from 1.0 too narrow to 0.4 too wide.", "Where Cu is beyond divalent, the gap and the moments can be false: r²SCAN with a U gave both to LaCuO₃, whose films are paramagnetic metals (Wang et al., arXiv:2504.07369, 2025).", "With a U, an order of the d orbitals can distort a crystal far more than it really does."], "caution": "Some of these results are doubtful; see the notes after them.", "structure": {"cell": {"a": 8.345, "b": 8.363, "c": 8.603, "alpha": 118.16, "beta": 92.19, "gamma": 118.26}, "sites": [["Cu", "1a", 0, 0, 0], ["Cu", "1a", 0.4913, 0.9805, 0.4847], ["Fe", "1a", 0.3524, 0.2696, 0.6357], ["Fe", "1a", 0.6343, 0.6912, 0.3359], ["Fe", "1a", 0.8497, 0.2736, 0.1362], ["Nb", "1a", 0.1345, 0.6926, 0.8382], ["P", "1a", 0.0377, 0.7755, 0.2388], ["P", "1a", 0.2524, 0.5004, 0.4479], ["P", "1a", 0.4405, 0.199, 0.9547], ["P", "1a", 0.558, 0.7694, 0.0222], ["P", "1a", 0.7312, 0.4487, 0.5112], ["P", "1a", 0.9471, 0.1759, 0.7332], ["O", "1a", 0.0069, 0.4142, 0.8043], ["O", "1a", 0.0589, 0.8159, 0.0754], ["O", "1a", 0.0948, 0.3227, 0.2573], ["O", "1a", 0.104, 0.1527, 0.6682], ["O", "1a", 0.1785, 0.6128, 0.6027], ["O", "1a", 0.2325, 0.0091, 0.9263], ["O", "1a", 0.2339, 0.944, 0.399], ["O", "1a", 0.3234, 0.3973, 0.5092], ["O", "1a", 0.3866, 0.7807, 0.9564], ["O", "1a", 0.411, 0.6896, 0.4398], ["O", "1a", 0.4319, 0.1579, 0.7613], ["O", "1a", 0.4612, 0.4068, 0.1019], ["O", "1a", 0.5225, 0.5549, 0.872], ["O", "1a", 0.5537, 0.8062, 0.2123], ["O", "1a", 0.5726, 0.2723, 0.5333], ["O", "1a", 0.5933, 0.1722, 0.0155], ["O", "1a", 0.6707, 0.5698, 0.4659], ["O", "1a", 0.7519, 0.0216, 0.5753], ["O", "1a", 0.7536, 0.9538, 0.0444], ["O", "1a", 0.8095, 0.3405, 0.3726], ["O", "1a", 0.8791, 0.8034, 0.2954], ["O", "1a", 0.8901, 0.6263, 0.7104], ["O", "1a", 0.9341, 0.1483, 0.8976], ["O", "1a", 0.991, 0.549, 0.1627]], "relaxed_in": "r²SCAN+U (U = 3 eV on Cu and 2.5 eV on Fe)", "starting_structure": "a calculated one from the Materials Project"}, "values": {"magnetic_order": "ferrimagnetic", "kind_of_order_is_decided_in_this_method": true, "net_moment_μB_per_formula_unit": 5.0, "magnetisation_T": 0.13, "site_moments_μB": {"Cu1": 0.76, "Cu2": -0.77, "Fe3": -4.0, "Fe2": 4.02, "Fe1": 4.01, "O13": 0.07, "O8": 0.07, "O4": 0.07, "O16": -0.07, "O20": -0.08, "O24": -0.07, "O2": 0.04, "O6": 0.05, "O14": 0.07, "O17": 0.08, "O21": 0.08, "O12": 0.08, "O3": -0.05, "O11": 0.07}, "list_of_orders": [{"order": "the ground state's order (spins opposed in all of the Cu1–Fe3 pairs at 2.91 Å, all of the Cu2–Fe2 pairs at 2.97 Å, all of the Fe2–Fe3 pairs at 4.35 Å, none of the Cu1–Fe2 pairs at 4.89 Å and none of the Cu1–Fe1 pairs at 4.96 Å)", "energy_meV_per_magnetic_atom": -12.2}, {"order": "spins opposed in none of the Cu1–Fe3 pairs at 2.91 Å, none of the Cu2–Fe2 pairs at 2.97 Å, none of the Fe2–Fe3 pairs at 4.35 Å, all of the Cu1–Fe2 pairs at 4.89 Å and all of the Cu1–Fe1 pairs at 4.96 Å", "energy_meV_per_magnetic_atom": -10.6}, {"order": "spins opposed in none of the Cu1–Fe3 pairs at 2.91 Å, none of the Cu2–Fe2 pairs at 2.97 Å, all of the Fe2–Fe3 pairs at 4.35 Å, none of the Cu1–Fe2 pairs at 4.89 Å and all of the Cu1–Fe1 pairs at 4.96 Å", "energy_meV_per_magnetic_atom": -10.4}, {"order": "Cu opposed to Fe (spins opposed in all of the Cu1–Fe3 pairs at 2.91 Å, all of the Cu2–Fe2 pairs at 2.97 Å, none of the Fe2–Fe3 pairs at 4.35 Å, all of the Cu1–Fe2 pairs at 4.89 Å and all of the Cu1–Fe1 pairs at 4.96 Å)", "energy_meV_per_magnetic_atom": -5.5}, {"order": "parallel spins", "energy_meV_per_magnetic_atom": 0}]}, "ground_state": {"method": "r²SCAN+U", "program": "dft", "energy_above_hull_meV_per_atom": 41}, "notes_on_the_results": {"notes": ["By their coarse meshes of k-points, the list's energies can be several meV off.", "The crystal's relaxation began in space group R3 with 36 atoms in the primitive cell, and didn't keep that symmetry.", "Spins are opposed in all of the Cu1–Fe3 pairs at 2.91 Å and in all of the Cu2–Fe1 pairs at 2.95 Å.", "This is the lowest state found from 65 collinear starts. The list's distances and energies, per Cu or Fe atom, are from rougher runs with fewer k-points, on the structure relaxed from parallel spins. With the full k-points, and relaxed only where that promised a gain, this state lies 12.2 meV per Cu or Fe atom below parallel spins. Relaxing this order promised next to no gain, so its structure is the one to which the parallel start relaxed. The list leaves out further states, from −10.0 up.", "The electrons with a U may settle in several states, and this is the lowest that a search found in this cell. The orbitals with a U have less symmetry than the starting structure, and the atoms were free to follow. A run that starts from free atoms' orbitals, with high parallel spins, ends instead in a metal. That lies 23 meV per atom above the lowest state that a search of the orbitals finds, with both on a starting guess that a learned potential had relaxed and DFT hadn't."]}}